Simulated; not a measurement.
{"formula": "TiGa", "space_group": "P4/mmm", "property": "Raman spectrum", "method": {"name": "harmonic modes at Γ, from force constants by perturbation theory in r²SCAN", "program": "The DFT code, with our own scripts for the modes and their symmetries", "known_error": "In our tests on 8 metals, half of 23 measured Raman lines were met within 2.1%, but three were 13 to 15% off."}, "notes": ["The k-points can move a metal's low modes far: in our tests a denser mesh raised one by half in one metal, and made a large imaginary one real in another."], "structure": {"cell": {"a": 2.795, "c": 3.95}, "sites": [["Ti", "1a", 0, 0, 0], ["Ga", "1d", 0.5, 0.5, 0.5]], "relaxed_in": "r²SCAN", "starting_structure": "a calculated one from the Materials Project"}, "values": {"lines_allowed_by_symmetry": 0, "strongest_line_cm-1": null, "strongest_line_percent_of_area": null, "strongest_line_efficiency_1e-9_per_cm_per_sr": 0, "total_efficiency_1e-9_per_cm_per_sr": 0, "lines": [], "optical_modes_by_where_symmetry_allows_them": {"infrared": "A2u + Eu"}}, "ground_state": {"method": "r²SCAN", "program": "dft", "energy_above_hull_meV_per_atom": 0, "magnetic_order": "none"}, "notes_on_the_results": {"notes": ["There is no first-order Raman line. Weaker scattering by pairs of phonons isn't calculated.", "A separate calculation of its harmonic spectrum, by frozen waves, found no imaginary mode at its own wavevectors."]}, "run_times": {"this_property": ["r²SCAN DFPT Γ-point phonons with their ground state (2 atoms, 6,358 k-points): 69 s on 16 vCPUs (AMD EPYC)."]}}